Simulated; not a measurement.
{"formula": "Sr2Ca6Pd", "space_group": "Fm-3m", "property": "magnetic moments under pressure", "method": {"name": "r²SCAN, from cells of slightly less and more volume with the shape and atoms relaxed, at 0 K", "program": "dft", "known_error": "In our tests of r²SCAN on three strongly magnetic metals, the net moment's fall with pressure was within 12% of the measured one in two of them, but three times too small in YFe₂, and in 29 crystals whose d ln m/d ln V was 1 or more, another meta-GGA found no magnetic order in half, and typically differed by a factor of two in the rest."}, "notes": ["The remaining notes are on the crystal's structure and ground state.", "r²SCAN can give a metal moments that are too large, or that the real one lacks, and can choose the wrong order."], "values": {"log_moment_slope_with_log_volume": 1.28, "hydrostatic_bulk_modulus_GPa": 17.8}, "structure": {"cell": {"a": 11.473}, "sites": [["Sr", "8c", 0.25, 0.25, 0.25], ["Ca", "24e", 0.2486, 0, 0], ["Pd", "4a", 0, 0, 0]], "relaxed_in": "r²SCAN", "starting_structure": "a calculated one from the Alexandria database"}, "ground_state": {"method": "r²SCAN", "program": "dft", "energy_above_hull_meV_per_atom": 15, "magnetic_order": "ferromagnetic"}, "notes_on_the_results": {"notes": ["With 2% less and more volume (steps of 0.02 in ln V), and the shape and atoms relaxed, in the same magnetic order, the pressure changes by +0.37 and −0.34 GPa, which is a bulk modulus of 17.8 GPa.", "The integral of the spin density's size, which is 0.20 μB per atom, changes by −2.85% when squeezed and by +2.28% when stretched, so d ln m/d ln V is 1.28. The net moment changes by −0.016 and +0.011 μB per formula unit."]}, "run_times": {"this_property": ["r²SCAN relaxation in a fixed cell, 3 runs (9 atoms, 6×6×6 k-mesh, spin-polarised): from 18 s (1 step) to 47 s (3 steps) on 16 vCPUs (Intel Xeon), summing to 90 s."]}}